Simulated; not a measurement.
{"material": "amorphous SiO₂/largely crystalline HfO₂ with an oxide layer of 50% Li and 50% Ti", "family": "dipole layers between amorphous silica and largely crystalline hafnia", "design": {"dopant": "Li", "codopant": "Ti", "share": 50}, "added_cations_1e14_per_cm2": {"Li": 3.63, "Ti": 3.63}, "method": "Learned potentials made this structure. NEP89 quenched the two films, and PET-MAD relaxed them, and then, with every mass set to 25 u, melted the middle of the stack at 5000 K, held it at 3200 K for 4.5 ps, cooled it to 1400 K in 9 ps and then to 100 K, and relaxed it. r²SCAN at 500 eV (PAW, Γ point, dipole correction) then relaxed it for up to 12 steps, towards 0.12 eV/Å. Atoms tagged 0 stayed where the potentials put them, and those tagged 2 moved as one body. The undoped stacks' and crystalline oxides' values were calculated beforehand in the DFT code, with the same PAW files. A threshold shift is the vacuum step of a blank, which is the same stack with a layer of HfO₂, less this stack's.", "check_against_measurements": "This method missed its check: for six elements, differences between mean shifts were 0.32 V off, where 0.25 was allowed and predicting no change gives 0.44. That supports a large change's direction, and not its size. The other quantities are unchecked. No measured shift was compared for Li. Measured with Ti alone, in other stacks: about +0.25 V for 1 nm of its oxide (Maeng et al., Applied Physics Letters 96, 082905, 2010).", "limits": "There is no silicon channel, gate metal or fixed charge, and the layer was put at the interface by hand. The potentials have no explicit long-range electrostatics. PET-MAD's energies favour large dipoles more than r²SCAN's do, so it probably exaggerates differences between layers. The slab's free faces can set its gap. The melt's height is fixed by an assumed volume for each oxide, which the added thickness mostly repeats.", "note": "This is one small glass. Its step scatters from glass to glass by 0.6 to 1.2 V, depending on the layer, so only the mean of many is a prediction. A state's shares are as the DFT code divides it among the atoms, and another division would give other shares.", "zero_of_the_shifts": "The blank only adds HfO₂ to HfO₂, which should shift nothing, yet its vacuum step lies 0.26 ± 0.05 V from that of the stack with no layer, for an unknown cause. So the zero of these shifts is unsure by about that much, and those from the blank were mostly more negative than the measured ones.", "threshold_shift_of_all_cells_V": {"mean": -0.652, "standard_error": 0.075, "cells": 128, "mean_from_the_stack_with_no_layer": -0.387}, "r2SCAN": {"vacuum_step_hafnia_less_silica_eV": -0.49, "slab_gap_eV": 2.98, "highest_filled_state_shares": {"O": 0.94, "Si": 0.05, "Hf": 0.0, "Ti": 0.0, "Li": 0.01}, "lowest_empty_state_shares": {"O": 0.21, "Si": 0.0, "Hf": 0.04, "Ti": 0.75, "Li": 0.0}, "threshold_shift_V": -1.054, "largest_force_left_eV_per_angstrom": 0.269, "dopants": {"Li": {"effective_coordination_number": 2.44, "oxygen_bond_angstrom": 1.864, "share_of_its_oxygens_on_Si": 0.6, "share_of_its_oxygens_on_Hf": 0.3}, "Ti": {"effective_coordination_number": 4.09, "oxygen_bond_angstrom": 1.84, "share_of_its_oxygens_on_Si": 0.5, "share_of_its_oxygens_on_Hf": 0.44}}, "Si_O_Si_bridges": 42, "oxygens_on_one_Si": 12, "O_O_bonds": 0}, "structure_from_the_learned_potentials": {"cell_angstrom": [10.5, 10.5, 28.0], "elements": "O Si Si Si O O O Si O O O O O O O Si O O Si Si O O Si O O Si O O Si O Si O Si O Si O O O Si O O O O O Si Si O O O Si O O O O Si O O Si O O O O O Si O Si O Si Si Si O O O O O Hf O Hf O O Hf Hf Hf Hf Hf O O O Hf O O O O Hf O Hf O O O O O O O O O O O O O Hf O Hf Hf O Hf Hf O O O O Hf Hf O O O Hf O O Hf O Hf Hf Hf O O O Hf O O O O Hf O O Ti O Li O Li Li O O O O Li Ti O Ti O Ti O O", "tags": "111010100110101011000100100011101000011111101111011010101000010100111010111121111111212121222221221212221222122122211111211122211122221122122121111111111111111111", "positions_angstrom": [[0.379, 8.886, 11.185], [6.838, 8.495, 10.326], [1.843, 8.207, 11.077], [6.634, 8.382, 7.357], [6.64, 0.553, 17.41], [3.826, 2.789, 8.672], [6.704, 6.924, 10.18], [9.465, 2.589, 8.125], [0.504, 2.255, 7.661], [0.795, 7.307, 15.259], [0.057, 5.959, 10.585], [0.215, 10.23, 7.618], [4.058, 0.677, 10.158], [9.564, 5.928, 5.937], [8.21, 8.675, 11.159], [0.152, 10.073, 5.983], [0.624, 2.174, 11.928], [6.604, 4.724, 11.371], [8.408, 1.641, 5.688], [4.251, 2.934, 7.132], [5.741, 6.997, 7.359], [4.578, 0.444, 12.708], [5.97, 5.375, 7.28], [7.142, 5.053, 6.216], [4.354, 5.612, 10.155], [5.689, 0.572, 5.95], [8.088, 7.968, 6.814], [10.138, 7.206, 8.248], [10.334, 1.413, 10.782], [1.286, 4.549, 12.492], [5.904, 5.536, 10.119], [8.391, 1.663, 7.323], [4.38, 2.24, 10.132], [6.766, 9.087, 8.799], [2.854, 0.858, 5.996], [1.548, 0.157, 5.324], [4.211, 0.313, 5.28], [1.058, 0.844, 9.825], [0.766, 6.433, 9.161], [7.995, 2.676, 12.311], [5.983, 2.387, 10.412], [9.601, 8.797, 13.477], [3.615, 3.14, 11.294], [4.683, 4.481, 6.833], [9.938, 7.417, 14.375], [4.342, 10.113, 11.376], [10.02, 8.057, 17.364], [9.426, 2.285, 9.713], [3.076, 2.492, 6.071], [6.581, 3.175, 11.705], [1.48, 5.192, 8.476], [6.43, 4.784, 8.716], [9.974, 6.265, 13.204], [9.149, 4.119, 7.728], [0.627, 5.964, 12.11], [2.651, 0.53, 7.606], [3.019, 9.21, 11.404], [9.586, 7.378, 6.714], [9.504, 0.503, 5.29], [8.792, 3.213, 5.289], [6.974, 1.133, 5.099], [3.948, 4.669, 13.864], [6.045, 9.573, 6.444], [8.304, 2.857, 13.906], [5.433, 1.809, 6.987], [8.686, 4.574, 6.234], [1.879, 7.569, 9.585], [9.501, 9.278, 11.905], [3.959, 3.331, 12.903], [1.196, 0.878, 8.24], [7.323, 1.926, 14.818], [10.424, 8.464, 5.817], [7.224, 3.132, 17.165], [7.798, 4.334, 14.445], [1.36, 2.795, 19.272], [8.34, 6.866, 17.35], [10.084, 1.356, 21.086], [3.108, 4.103, 18.721], [4.813, 7.983, 19.236], [8.343, 2.767, 19.29], [4.607, 1.272, 17.194], [10.086, 4.264, 18.741], [10.055, 9.393, 18.836], [6.55, 9.458, 18.765], [6.584, 5.135, 22.474], [1.429, 5.289, 18.671], [4.835, 9.087, 22.838], [4.88, 2.775, 19.033], [4.835, 7.719, 21.368], [2.797, 0.24, 17.229], [3.079, 3.884, 20.888], [6.583, 6.603, 21.079], [10.087, 3.884, 20.891], [10.083, 5.133, 22.477], [3.081, 1.355, 21.083], [8.408, 1.468, 17.694], [4.831, 3.838, 22.839], [1.336, 9.084, 22.84], [6.824, 9.804, 13.839], [10.082, 6.603, 21.084], [4.725, 10.454, 18.845], [1.336, 3.837, 22.851], [1.333, 1.026, 22.901], [8.333, 1.03, 22.9], [1.275, 0.047, 19.185], [8.33, 6.282, 22.898], [6.59, 3.882, 20.891], [4.834, 1.028, 22.893], [8.595, 7.21, 15.298], [4.834, 2.469, 21.367], [6.591, 9.132, 20.885], [1.238, 1.452, 17.73], [1.333, 7.718, 21.365], [1.332, 6.28, 22.898], [8.334, 7.72, 21.366], [1.188, 6.877, 17.216], [4.832, 0.335, 15.525], [1.306, 7.988, 19.148], [2.848, 2.483, 13.773], [4.831, 5.33, 18.962], [10.084, 10.38, 22.471], [2.995, 9.334, 18.757], [10.071, 0.324, 17.26], [8.234, 5.337, 18.835], [3.085, 6.604, 21.083], [6.586, 10.384, 22.47], [10.086, 9.133, 20.884], [8.348, 0.035, 19.139], [6.575, 4.163, 18.815], [8.283, 8.011, 19.175], [1.333, 2.471, 21.374], [8.336, 2.473, 21.372], [3.083, 10.38, 22.47], [8.339, 3.838, 22.849], [1.406, 4.052, 15.191], [9.999, 5.541, 17.088], [3.082, 5.132, 22.475], [6.587, 1.354, 21.08], [6.499, 8.009, 17.266], [4.835, 6.28, 22.901], [8.337, 9.087, 22.841], [4.817, 6.798, 17.569], [3.083, 9.132, 20.883], [2.837, 2.771, 17.164], [3.151, 4.04, 15.467], [9.399, 0.368, 11.575], [2.91, 4.781, 9.67], [3.353, 5.35, 16.808], [10.127, 4.082, 15.765], [1.339, 4.001, 7.213], [1.842, 7.033, 12.197], [5.621, 9.183, 11.098], [4.902, 3.06, 15.853], [9.866, 2.733, 14.256], [7.411, 8.222, 14.282], [5.859, 0.641, 14.075], [3.094, 7.88, 17.266], [6.51, 3.893, 15.687], [10.11, 2.842, 17.322], [1.054, 3.069, 13.437], [6.372, 5.458, 16.809], [5.545, 2.867, 12.978]]}, "structure_after_r2SCAN": {"cell_angstrom": [10.5, 10.5, 28.0], "elements": "O Si Si Si O O O Si O O O O O O O Si O O Si Si O O Si O O Si O O Si O Si O Si O Si O O O Si O O O O O Si Si O O O Si O O O O Si O O Si O O O O O Si O Si O Si Si Si O O O O O Hf O Hf O O Hf Hf Hf Hf Hf O O O Hf O O O O Hf O Hf O O O O O O O O O O O O O Hf O Hf Hf O Hf Hf O O O O Hf Hf O O O Hf O O Hf O Hf Hf Hf O O O Hf O O O O Hf O O Ti O Li O Li Li O O O O Li Ti O Ti O Ti O O", "tags": "111010100110101011000100100011101000011111101111011010101000010100111010111121111111212121222221221212221222122122211111211122211122221122122121111111111111111111", "positions_angstrom": [[0.281, 8.919, 11.22], [6.716, 8.464, 10.305], [1.739, 8.212, 11.189], [6.634, 8.382, 7.357], [5.975, 0.999, 17.315], [3.826, 2.789, 8.672], [6.626, 6.89, 10.184], [9.465, 2.589, 8.125], [0.504, 2.255, 7.661], [0.412, 7.487, 15.149], [-0.143, 6.098, 10.527], [0.215, 10.23, 7.618], [3.872, 0.651, 10.17], [9.564, 5.928, 5.937], [8.026, 8.645, 11.236], [0.152, 10.073, 5.983], [0.495, 1.981, 12.013], [6.871, 4.602, 11.324], [8.408, 1.641, 5.688], [4.251, 2.934, 7.132], [5.741, 6.997, 7.359], [4.659, 0.545, 12.622], [5.97, 5.375, 7.28], [7.142, 5.053, 6.216], [4.466, 5.348, 10.445], [5.689, 0.572, 5.95], [8.088, 7.968, 6.814], [10.138, 7.206, 8.248], [10.268, 1.399, 10.742], [0.812, 4.49, 12.299], [5.996, 5.417, 10.187], [8.391, 1.663, 7.323], [4.207, 2.223, 10.174], [6.766, 9.087, 8.799], [2.854, 0.858, 5.996], [1.548, 0.157, 5.324], [4.211, 0.313, 5.28], [1.022, 0.854, 9.819], [0.74, 6.476, 9.2], [7.624, 2.349, 12.513], [5.78, 2.382, 10.53], [9.359, 8.992, 13.42], [3.333, 3.08, 11.285], [4.683, 4.481, 6.833], [9.58, 7.575, 14.268], [4.232, 10.116, 11.395], [9.46, 8.414, 17.12], [9.428, 2.372, 9.718], [3.076, 2.492, 6.071], [6.417, 3.151, 11.805], [1.508, 5.226, 8.59], [6.43, 4.784, 8.716], [9.657, 6.418, 13.093], [9.149, 4.119, 7.728], [0.335, 6.0, 12.069], [2.651, 0.53, 7.606], [2.911, 9.207, 11.622], [9.586, 7.378, 6.714], [9.504, 0.503, 5.29], [8.792, 3.213, 5.289], [6.974, 1.133, 5.099], [3.541, 4.926, 13.691], [6.045, 9.573, 6.444], [8.058, 2.639, 14.058], [5.433, 1.809, 6.987], [8.686, 4.574, 6.234], [1.857, 7.598, 9.687], [9.356, 9.33, 11.829], [3.667, 3.516, 12.852], [1.196, 0.878, 8.24], [7.273, 1.598, 15.028], [10.424, 8.464, 5.817], [6.648, 3.566, 16.894], [7.539, 4.146, 14.47], [0.754, 3.147, 19.058], [7.78, 7.238, 17.114], [9.479, 1.732, 20.874], [2.533, 4.472, 18.52], [4.221, 8.346, 19.034], [7.731, 3.126, 19.05], [3.991, 1.642, 17.022], [9.466, 4.59, 18.531], [9.449, 9.752, 18.607], [5.957, 9.85, 18.581], [5.979, 5.512, 22.263], [0.854, 5.624, 18.534], [4.23, 9.464, 22.627], [4.266, 3.127, 18.86], [4.23, 8.095, 21.157], [2.193, 0.608, 17.014], [2.475, 4.261, 20.677], [5.979, 6.979, 20.868], [9.482, 4.261, 20.68], [9.478, 5.51, 22.266], [2.477, 1.732, 20.872], [7.806, 1.811, 17.338], [4.226, 4.214, 22.628], [0.732, 9.46, 22.629], [6.237, 9.446, 14.213], [9.478, 6.98, 20.872], [4.096, 10.821, 18.672], [0.731, 4.213, 22.64], [0.728, 1.403, 22.689], [7.729, 1.406, 22.688], [0.674, 0.407, 18.98], [7.725, 6.658, 22.686], [5.986, 4.259, 20.68], [4.23, 1.404, 22.681], [8.168, 7.326, 15.045], [4.23, 2.845, 21.156], [5.986, 9.508, 20.674], [0.632, 1.801, 17.524], [0.728, 8.095, 21.154], [0.728, 6.657, 22.687], [7.73, 8.097, 21.155], [0.65, 7.193, 17.129], [4.303, 0.625, 15.4], [0.706, 8.346, 18.963], [2.576, 2.686, 13.776], [4.31, 5.68, 18.668], [9.479, 10.757, 22.26], [2.392, 9.711, 18.553], [9.503, 0.667, 17.034], [7.577, 5.711, 18.558], [2.481, 6.981, 20.872], [5.981, 10.76, 22.259], [9.481, 9.509, 20.673], [7.759, 0.399, 18.849], [6.002, 4.453, 18.623], [7.73, 8.378, 18.979], [0.728, 2.848, 21.163], [7.731, 2.849, 21.161], [2.478, 10.756, 22.259], [7.734, 4.215, 22.638], [0.935, 4.36, 14.949], [9.453, 5.884, 16.939], [2.478, 5.509, 22.264], [5.983, 1.731, 20.869], [5.95, 8.398, 17.114], [4.231, 6.657, 22.69], [7.732, 9.463, 22.63], [4.258, 7.212, 17.34], [2.478, 9.508, 20.672], [2.262, 3.148, 16.96], [2.667, 4.402, 15.313], [9.198, 0.348, 11.305], [2.903, 4.843, 9.841], [2.748, 5.727, 16.632], [9.597, 4.459, 15.529], [1.37, 4.018, 7.328], [1.63, 6.977, 12.244], [5.448, 9.126, 11.019], [4.417, 3.454, 15.78], [9.643, 2.627, 14.274], [7.097, 8.049, 13.68], [5.651, 0.499, 14.231], [2.519, 8.251, 17.087], [5.953, 4.383, 15.43], [9.511, 3.201, 17.094], [0.746, 3.102, 13.408], [5.792, 5.958, 16.338], [5.28, 3.213, 13.024]]}, "run_times": ["melt and quench of 2 cells with the learned potential PET-MAD, 64 runs (162 atoms): 2,114 to 5,623 s each on 4 vCPUs (AMD EPYC, Intel Xeon).", "r²SCAN relaxation, 128 runs (162 atoms): 72 to 1,006 s each on 16 vCPUs (AMD EPYC, Intel Xeon).", "HSE06 single point, 4 runs (162 atoms): 407 to 1,090 s each on 16 vCPUs (AMD EPYC, Intel Xeon)."]}